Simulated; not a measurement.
{"formula": "Y5S6", "space_group": "C2/m", "property": "orbital make-up of the electronic states", "method": {"name": "r²SCAN, with Löwdin's projections of the states", "program": "our DFT code", "known_error": "In our tests on 61 crystals, our DFT code and VASP agreed within 0.05 eV on a centre and 1 point on a share nine times in ten, but another choice of orbitals often changes a share by 10 to 60% of itself, and typically moves a centre by 0.1 eV, or by 0.3 for an early metal's d and 0.7 for a metal's p."}, "notes": ["Our DFT code projects the states on free atoms' orbitals, made orthogonal by Löwdin's method, and our own script averages over energy, so counts and shares are approximate.", "A shell's centre is the mean energy of the middle 80% of its filled states, over all its element's atoms, and its marks are the means around their 10% and 90% points. Its count includes its share of the bonds, so a formally empty shell has one too.", "Energies are from the Fermi level, and states are counted down to −17 eV. A shell may have gaps between its marks, so its centre is a mean and needn't be a level. Weight in a distant band can pull a mark far out, and the centre too.", "Densities of states are of both spins, and are converged to about 5%, except beside narrow peaks and in dips. Those at the Fermi level are averaged over about 0.1 eV, so beside a steep edge they take in its tail.", "The rest of the states lies in shells that aren't named, such as most elements' outer s, or in no orbital, as between the atoms. Most metals' empty p shells aren't projected on, so their neighbours' counts and shares take in part of that weight.", "The d shell of Y is wide enough to take in part of the neighbours' states, so its weight in the filled states and at the Fermi level can be too high."], "values": {"filled_shells": {"Y 4d": {"electrons_per_atom": 2.0, "centre_eV": null, "lower_mark_eV": null, "upper_mark_eV": -0.3}, "S 3p": {"electrons_per_atom": 4.7, "centre_eV": -4.85, "lower_mark_eV": -6.0, "upper_mark_eV": -3.8}}, "states_at_the_fermi_level_per_eV_per_atom": 0.37, "mean_states_per_eV_per_atom_in_ranges_from_the_fermi_level": {"−1.5 to 0 eV": 0.18, "−0.3 to 0 eV": 0.34, "0 to 0.3 eV": 0.4, "0 to 1.5 eV": 0.46}, "shares_at_the_fermi_level_percent": {"Y 4d": 83, "S 3p": 11, "the rest": 6}, "states_at_the_fermi_level_per_eV_per_atom_of_its_element": {"Y 4d": 0.67, "S 3p": 0.071}}, "structure": {"cell": {"a": 6.761, "b": 11.697, "c": 6.74, "beta": 109.44}, "sites": [["Y", "2a", 0, 0, 0], ["Y", "4g", 0, 0.3373, 0], ["Y", "4h", 0, 0.1664, 0.5], ["S", "4i", 0.2491, 0, 0.746], ["S", "8j", 0.2482, 0.1676, 0.2478]], "relaxed_in": "r²SCAN", "starting_structure": "a calculated one from the Alexandria database"}, "ground_state": {"method": "r²SCAN", "program": "our DFT code", "energy_above_hull_meV_per_atom": 0, "magnetic_order": "none"}, "notes_on_the_results": {"notes": ["Part of Y 4d lies far down, among the s bands, which pull its lower mark down to −12.2 eV, and can pull its centre too, which comes out at −4.60 eV, so neither is given as a value.", "Within 1.5 eV of the Fermi level the density of states, per eV and atom and averaged over about 0.1 eV, is highest (0.67) at +1.15 eV. Unaveraged, it is under 0.002, as in a gap or a very light band, from about −3.18 to −1.43 eV."]}, "run_times": {"this_property": ["Our DFT code, r²SCAN single point with density of states (11 atoms, 294 k-points, 1,584-point k-mesh for the density of states): 49 s on 16 vCPUs (AMD EPYC)."]}}